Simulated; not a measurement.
{"step": "Ta(CH3CH(CH2)CH3)Cl4* + H* → TaCl4* + CH3CH(CH3)CH3*", "abbreviations": {"CH3CH(CH2)CH3": "isobutyl, C4H9"}, "face": "Al₃Ta(110)", "about": "Part of a network of reactions for the thermal atomic layer deposition of Al3Ta on itself. The slab was cut from the crystal at rev-vdW-DF2's lattice (a = 3.846, c = 8.550 Å), and is 8.1 Å thick, with its lowest 57% of atoms held and Al outermost. In rev-vdW-DF2 it had the lowest surface energy of 23 endings of 9 low-index faces that aren't polar, each in its smallest cell, at chemical potentials midway between those of the film's equilibria with its two neighbouring solids. In rev-vdW-DF2's tests of this slab with Cl, CO and an adatom, a finer k-mesh than the energies' moved an energy of adsorption by up to 0.01 eV (0.7%), a wider cell (where the site was the same) by 0.01 eV (0.6%), and more held layers by 0.04 eV (2.3%), where the percentages are of those energies' mean size.", "method": "Plane-wave PAW DFT in our DFT code. rev-vdW-DF2 made the structures and vibrations, from starts that learned potentials proposed, and r²SCAN+rVV10, optB88-vdW and RPBE are single points on those structures. optB88-vdW is close kin to rev-vdW-DF2, so their agreement shows little, and RPBE has no dispersion, so it binds large fragments too weakly. A star marks what is adsorbed. Each fragment is alone in its cell on a clean face, where a film that grows is crowded and rough. Energies are electronic, with no zero-point energy unless they say so. The slab is Al66Ta18, with its lowest 48 atoms held, in a cell of 1.40 nm² by 30 Å, with a dipole correction. Its k-mesh is 2×2 shifted for structures and 3×3 for energies, which are extrapolated from a Gaussian smearing of 0.2 eV. Each energy had a search for lower electronic states. rev-vdW-DF2's also tested for a magnet, and the other methods have spin only where it found one. Wavenumbers are with the slab held still, so by the reduced mass the stretch of a bond to one of its atoms is too low, by up to about half where that atom is much the lighter. Reactants and products are each at their lowest found, and apart, from runs that aren't among those timed here. Atoms count as bonded within 1.22 times the sum of their covalent radii plus 0.1 Å, and hollows of different stacking aren't told apart.", "search": "The learned potential PET-MAD began 18 scans and 40 guesses with the bonds half made, and refined the lowest, which it also tried at 24 other places. Another learned potential climbed from 32 copies of the lowest tops. DFT tried 2 of the lowest paths, and a lower one may exist. Moves between sites and conformers are taken to be faster than the step. One calculator jumped between all these structures, which is the likely cause of any warning on its trajectory's energy.", "known_errors": ["Against 15 barriers of small molecules on Ru, Rh, Ir and NiAl, derived from measurements (three are those of functionals that match molecular beams, one of them RPBE), the mean absolute error was 0.41 eV (46% of the mean size) in rev-vdW-DF2, 0.50 (55%) in r²SCAN+rVV10, 0.35 (39%) in optB88-vdW and 0.16 (18%) in RPBE. On average rev-vdW-DF2 put the 7 from the gas 0.56 eV (77%) too low, the 5 splittings on the surface 0.29 eV (31%) too low and the 3 recombinations 0.28 eV (22%) too high. In rev-vdW-DF2, 29 differences between them of over 0.2 eV (0.87 on average) were 58% off, and 86% had the right sign. So rev-vdW-DF2 missed our pass mark (0.2 eV and 25%, with differences under 50% off and 85% right in sign). RPBE met it. Trends between faces are barely tested. No measured case had a halogen, a precursor or a large ligand, or was on Mo or a silicide.", "In all 26 whole reactions that were checked against tabulated enthalpies (of metal halides, carbonyls and RuO₄), all four methods put the way from the gaseous precursor to the film too far uphill, by a mean 1.6 to 1.9 eV a molecule (47% to 57% of the mean size). Their spread doesn't show this error, and how it's shared among the steps is unknown.", "A random 162 steps were searched again on PET-MAD alone, about three times as hard and from another seed. In rev-vdW-DF2 its top was over 0.1 eV lower (about 14% of a typical barrier) in 24, and that much higher in 11. Only 10 of the lower ones were converged saddles that lead to the products, and those were at most 0.5 eV lower.", "As a test of the program alone, VASP made r²SCAN+rVV10 single points on the same structures for 1099 steps of smaller fragments without spin. Its barriers differed from our DFT code's by a mean 0.004 eV (0.6% of their mean size), and by at most 0.03."], "outcome": "The top is a saddle that was converged on DFT's forces, with a negative curvature along its mode. DFT relaxations from its two sides gave the structures before and after it. Those could stop at 0.05 eV/Å, so either may be a shelf and no true minimum.", "top_above_the_reactants_eV": {"rev-vdW-DF2": 0.09, "r²SCAN+rVV10": 0.22, "optB88-vdW": 0.12, "RPBE": 0.35, "range": "0.26 eV, 133% of their mean size (0.13 eV without RPBE)"}, "reaction_energy_eV": {"rev-vdW-DF2": -1.6, "r²SCAN+rVV10": -1.54, "optB88-vdW": -1.57, "RPBE": -1.72, "range": "0.18 eV, 11% of their mean size (0.06 eV without RPBE)", "signs": "agree"}, "rates": {"about": "By transition-state theory, at kT/h over the highest in free energy of the top and the two sides, with no tunnelling, diffusion or count of equivalent paths. Where two fragments meet, a constant is per site, and is to be multiplied by both coverages. The adsorbate's atoms vibrate harmonically on a rigid slab, with imaginary modes and those under 50 cm⁻¹ raised to that, which understates the entropy of what is loosely bound.", "°C": [200, 300, 400], "forward": {"rev-vdW-DF2_zero_point_change_to_the_top_eV": 0.0, "rev-vdW-DF2_prefactor_over_the_top_at_300_°C_per_s": "5.1e+12", "log10_rate_constant_per_s": {"rev-vdW-DF2": [11.8, 12.0, 12.1], "r²SCAN+rVV10": [10.4, 10.8, 11.1], "optB88-vdW": [11.4, 11.6, 11.8], "RPBE": [9.0, 9.6, 10.1], "range": [2.8, 2.4, 2.0], "range_without_RPBE": [1.4, 1.2, 1.0]}}, "backward": {"rev-vdW-DF2_zero_point_change_to_the_top_eV": -0.12, "rev-vdW-DF2_prefactor_over_the_top_at_300_°C_per_s": "8.3e+10", "log10_rate_constant_per_s": {"rev-vdW-DF2": [-5.8, -2.9, -0.8], "r²SCAN+rVV10": [-6.5, -3.5, -1.3], "optB88-vdW": [-5.9, -3.0, -0.9], "RPBE": [-9.9, -6.3, -3.7], "range": [4.1, 3.4, 2.9], "range_without_RPBE": [0.7, 0.6, 0.5]}}}, "in_rev-vdW-DF2": {"apart": {"Ta(CH3CH(CH2)CH3)Cl4*": "Ta to 4 Al and 1 Ta; Cl to 1 Al (×4)", "H*": "H to 2 Al", "TaCl4*": "Ta to 4 Al and 1 Ta; Cl to 1 Al (×4)", "CH3CH(CH3)CH3*": "no bond to the slab"}, "along_the_path": {"before": {"eV_against_the_top_on_the_structures_mesh": -0.54, "parting_Ta1–C2_Å": 2.27, "forming_C2–H19_Å": 2.28, "bonded": "Ta to 3 Al and 1 Ta; Cl to 1 Al (×3); H to 1 Al"}, "top": {"eV_against_the_top_on_the_structures_mesh": 0.0, "parting_Ta1–C2_Å": 2.48, "forming_C2–H19_Å": 1.44, "bonded": "Ta to 4 Al and 1 Ta; Cl to 1 Al (×3)"}, "after": {"eV_against_the_top_on_the_structures_mesh": -1.74, "parting_Ta1–C2_Å": 5.29, "forming_C2–H19_Å": 1.1, "bonded": "Ta to 4 Al and 1 Ta; Cl to 1 Al (×4)"}}, "at_the_top": {"bonds_to_the_slab_Å": {"Ta1–Al(s)": [2.84, 3.08, 3.23, 3.36], "Ta1–Ta(s)": [3.05], "Cl15–Al(s)": [2.25], "Cl16–Al(s)": [2.28], "Cl17–Al(s)": [2.29]}, "own_bonds_Å": {"Ta1–C2": 2.48, "C2–C5": 1.54, "C5–C7": 1.53, "C5–C11": 1.53, "Ta1–Cl15": 2.62, "Ta1–Cl16": 2.56, "Ta1–Cl17": 2.67, "Ta1–Cl18": 2.42, "Ta1–H19": 1.85}, "bader_charge_e": -1.92, "bader_charges_e": {"Ta1": 1.48, "C2": -0.23, "C5": 0.07, "C7": 0.02, "C11": 0.02, "Cl15": -0.77, "Cl16": -0.75, "Cl17": -0.77, "Cl18": -0.57}, "work_function_eV": {"clean": 4.01, "with_it": 4.71}, "d_band_centre_of_the_bonded_atoms_when_clean_eV": 0.47, "largest_move_of_a_slab_atom_Å": 0.14, "wavenumbers_cm-1": "787i 38 49 58 71 77 88 95 108 113 127 146 175 186 196 213 220 232 245 251 263 277 286 302 397 429 497 634 799 889 906 932 944 1007 1068 1138 1160 1205 1242 1289 1349 1354 1373 1426 1431 1445 1449 1767 2649 2906 2928 2939 2994 3001 3001 3012 3038", "structure_Å": "Ta1 0.00 0.00 1.84; C2 -2.35 0.33 2.57; H3 -2.17 -0.31 3.45; H4 -2.91 -0.25 1.81; C5 -3.19 1.53 3.03; H6 -3.43 2.16 2.13; C7 -4.52 1.05 3.60; H8 -5.07 0.43 2.88; H9 -5.16 1.90 3.89; H10 -4.35 0.44 4.51; C11 -2.43 2.45 3.99; H12 -2.15 1.91 4.90; H13 -1.51 2.84 3.53; H14 -3.06 3.31 4.27; Cl15 1.62 2.00 2.33; Cl16 -0.92 -2.33 2.35; Cl17 2.22 -1.42 2.23; Cl18 0.24 0.06 4.24; H19 -1.41 1.19 1.91; Ta(s) 0.41 -0.14 -1.18; Al(s) 1.84 -2.22 0.12; Al(s) -0.96 2.04 0.12; Al(s) -0.97 -2.32 0.07; Al(s) 1.83 2.00 0.09"}}, "doubts": ["Some of these results are doubtful; see the notes after them."], "notes_on_the_results": {"doubts": ["TaCl4* had the program's warning on its electronic state: unconfirmed state.", "The minimum just before the top, with the reactants side by side, lies 0.44 eV below them apart, so the barrier from there is that much higher."]}, "run_times": ["a search for a fragment's poses with the learned potential PET-MAD (102 atoms): 686 s on 16 vCPUs (AMD EPYC).", "a search for a step's saddles with the learned potential PET-MAD (103 atoms): 3,230 s on 16 vCPUs (Intel Xeon).", "rev-vdW-DF2 search for a saddle and its ends in our DFT code, with the learned potential PET-MAD choosing the steps (103 atoms): 1,294 s on 16 vCPUs (AMD EPYC).", "rev-vdW-DF2 relaxation of a slab in our DFT code (84 atoms): 35 s on 16 vCPUs (AMD EPYC).", "rev-vdW-DF2 single point on a slab in our DFT code, with a search for lower electronic states, 3 runs (84 to 103 atoms): 50 to 1,004 s each on 16 vCPUs (AMD EPYC, Intel Xeon).", "r²SCAN+rVV10 single point on a slab in our DFT code, with a search for lower electronic states, 2 runs (84 to 103 atoms): 163 to 180 s each on 16 vCPUs (AMD EPYC).", "optB88-vdW single point on a slab in our DFT code, with a search for lower electronic states, 2 runs (84 to 103 atoms): 52 to 64 s each on 16 vCPUs (AMD EPYC).", "RPBE single point on a slab in our DFT code, with a search for lower electronic states, 2 runs (84 to 103 atoms): 55 to 108 s each on 16 vCPUs (AMD EPYC, Intel Xeon).", "searches for saddles and their ends with a learned potential, and not DFT (103 atoms): 23 s on one shared H100.", "rev-vdW-DF2 force constants of an adsorbate by finite differences in our DFT code, 4 runs (103 atoms): 850 to 2,007 s each on 16 vCPUs (Intel Xeon)."]}